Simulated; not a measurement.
{"step": "CH3* → CH2* + H*", "covered_by": "CH3*, 8 in the cell, or 7.9 a nm²", "face": "RhAl(110)", "about": "Part of a network of reactions for the thermal atomic layer deposition of RhAl on itself. The slab was cut from the crystal at rev-vdW-DF2's lattice (a = 2.990 Å), and is 6.4 Å thick, with its lowest 50% of atoms held and Al and Rh outermost. In rev-vdW-DF2 it had the lowest surface energy of 8 endings of 5 low-index faces that aren't polar, each in its smallest cell, at chemical potentials midway between those of the film's equilibria with its two neighbouring solids. In rev-vdW-DF2's tests of this slab with Cl, CO and an adatom, a finer k-mesh than the energies' moved an energy of adsorption by up to 0.04 eV (2.3%), a wider cell (where the site was the same) by 0.009 eV (0.5%), and more held layers by 0.06 eV (3.7%), where the percentages are of those energies' mean size.", "method": "Plane-wave PAW DFT in our DFT code. rev-vdW-DF2 made the structures and vibrations, from starts that learned potentials proposed, and r²SCAN+rVV10, optB88-vdW and RPBE are single points on those structures. optB88-vdW is close kin to rev-vdW-DF2, so their agreement shows little. RPBE has no dispersion, so it binds large fragments too weakly, to the slab and to each other. A star marks what is adsorbed. Energies are electronic, with no zero-point energy unless they say so. PET-MAD ran with D3 dispersion. The slab is Al32Rh32, with its lowest 32 atoms held, in a cell of 1.01 nm² by 22.5 Å, with a dipole correction. Its k-mesh is 2×2 shifted for structures and 3×3 for energies, which are extrapolated from a Gaussian smearing of 0.2 eV. Each energy had a search for lower electronic states. rev-vdW-DF2's also tested for a magnet, and the other methods have spin only where it found one. In a bond or a structure the slab's atoms are marked (s) and the layer's (l), and z is from the slab's highest atom under the layer alone. Atoms count as bonded within 1.22 times the sum of their covalent radii plus 0.1 Å, and hollows of different stacking aren't told apart. Wavenumbers are with the slab held still, so by the reduced mass the stretch of a bond to one of its atoms is too low, by up to about half where that atom is much the lighter. The layer is held still too, so the stretch of a heavy atom's bond to one of its light atoms can be several times too low. The layer's copies are spectators, and whatever the equation names is added to them. Every structure has that same count, which stay whole on the slab but are arranged anew, and its energy is taken against the layer alone, as its own search arranged it, which needn't be the lowest way. What is added can squeeze the spectators into the rest of a small cell, which can cost more than on a wide face at this coverage. Only a metal atom that is added, bare or in a complex, may bond to spectators, and not if one of its ligands is their like. Any other bond to one counts as another species, and so as another step. Whether such a layer would form, or last at a process's temperature, isn't tested here. Each reactant and product is at its lowest found, in a cell of its own with the whole layer.", "the_layer_alone_in_rev-vdW-DF2": {"copies_by_their_bonds": {"C to 1 Rh": 8}}, "search": "The learned potential PET-MAD began 18 scans and 40 guesses with the bonds half made, tried tops in 64 further arrangements of the spectators, and refined the lowest. DFT tried 3 of its lowest paths, and a lower one may exist. Moves between sites, of the spectators too, are taken to be faster than the step.", "known_errors": ["Against 15 barriers of small molecules on Ru, Rh, Ir and NiAl, derived from measurements (three are those of functionals that match molecular beams, one of them RPBE), the mean absolute error was 0.41 eV (46% of the mean size) in rev-vdW-DF2, 0.50 (55%) in r²SCAN+rVV10, 0.35 (39%) in optB88-vdW and 0.16 (18%) in RPBE. On average rev-vdW-DF2 put the 7 from the gas 0.56 eV (77%) too low, the 5 splittings on the surface 0.29 eV (31%) too low and the 3 recombinations 0.28 eV (22%) too high. In rev-vdW-DF2, 29 differences between them of over 0.2 eV (0.87 on average) were 58% off, and 86% had the right sign. So rev-vdW-DF2 missed our pass mark (0.2 eV and 25%, with differences under 50% off and 85% right in sign). RPBE met it. Trends between faces are barely tested. No measured case had a halogen, a precursor or a large ligand, or was on Mo or a silicide.", "That check is of clean faces. Among spectators only two values were checked, water's binding among O on Ru and CO's barrier to burning among O on Rh (with 0.44 of a layer, against the measured 0.5), and the mean absolute error was 0.18 eV (20% of the mean size) in rev-vdW-DF2, 0.33 (37%) in r²SCAN+rVV10, 0.18 (21%) in optB88-vdW and 0.27 (30%) in RPBE. These are too few for a pass.", "A lower arrangement may exist. A fragment that is no step's reactant has seldom had such a start.", "Of 161 random states and tops on covered faces, a search twice as long from another seed found one lower by over 0.1 eV for 29 (18%), by 1.12 eV at most, and only a higher one for 25. It found one for 1 of the 2 that had none.", "In 14 random cases with no spin in the narrower cells, VASP's r²SCAN+rVV10 gave the saddles' heights over their two ends within 0.008 eV of this program's on average (1.0% of their mean size), and 0.04 eV at worst."], "outcome": "The top is a saddle that was converged on DFT's forces, with a negative curvature along its mode. DFT relaxations from its two sides gave the structures before and after it. Those could stop at 0.05 eV/Å, so either may be a shelf and no true minimum.", "top_above_the_reactants_eV": {"covered": {"rev-vdW-DF2": 0.83, "r²SCAN+rVV10": 0.86, "optB88-vdW": 0.89, "RPBE": 0.94, "range": "0.11 eV, 12% of their mean size (0.06 eV without RPBE)"}, "clean": {"rev-vdW-DF2": 0.64, "r²SCAN+rVV10": 0.7, "optB88-vdW": 0.71, "RPBE": 0.7}}, "top_above_the_products_eV": {"covered": {"rev-vdW-DF2": 0.57, "r²SCAN+rVV10": 0.78, "optB88-vdW": 0.53, "RPBE": 0.63, "range": "0.25 eV, 40% of their mean size (0.25 eV without RPBE)"}, "clean": {"rev-vdW-DF2": 0.39, "r²SCAN+rVV10": 0.41, "optB88-vdW": 0.39, "RPBE": 0.36}}, "reaction_energy_eV": {"covered": {"rev-vdW-DF2": 0.26, "r²SCAN+rVV10": 0.08, "optB88-vdW": 0.36, "RPBE": 0.3, "range": "0.28 eV, 112% of their mean size (0.28 eV without RPBE)", "signs": "agree"}, "clean": {"rev-vdW-DF2": 0.26, "r²SCAN+rVV10": 0.29, "optB88-vdW": 0.32, "RPBE": 0.34}}, "rise_of_the_top_from_the_clean_face_eV": {"rev-vdW-DF2": 1.17, "r²SCAN+rVV10": 0.95, "optB88-vdW": 1.2, "RPBE": 1.69, "range": "0.74 eV, 59% of their mean size (0.25 eV without RPBE)", "signs": "agree"}, "rates": {"about": "By transition-state theory, at kT/h over the highest in free energy of the top and the two sides, with no tunnelling, diffusion or count of equivalent paths. Where two fragments meet, a constant is per site, and is to be multiplied by both coverages. The adsorbate's atoms vibrate harmonically on a rigid slab, with imaginary modes and those under 50 cm⁻¹ raised to that, which understates the entropy of what is loosely bound. They leave out the layer's own vibrations and the entropy of its arrangements.", "°C": [200, 300, 400], "forward": {"rev-vdW-DF2_zero_point_change_to_the_top_eV": -0.13, "rev-vdW-DF2_prefactor_over_the_top_at_300_°C_per_s": "4.8e+12", "log10_rate_constant_per_s": {"rev-vdW-DF2": [5.2, 6.6, 7.5], "r²SCAN+rVV10": [4.9, 6.3, 7.3], "optB88-vdW": [4.6, 6.0, 7.1], "RPBE": [4.1, 5.6, 6.7], "range": [1.1, 1.0, 0.8], "range_without_RPBE": [0.6, 0.6, 0.4]}}, "backward": {"rev-vdW-DF2_zero_point_change_to_the_top_eV": 0.01, "rev-vdW-DF2_prefactor_over_the_top_at_300_°C_per_s": "6.6e+12", "log10_rate_constant_per_s": {"rev-vdW-DF2": [6.6, 7.7, 8.5], "r²SCAN+rVV10": [4.3, 5.9, 6.9], "optB88-vdW": [7.0, 8.0, 8.8], "RPBE": [5.9, 7.1, 8.0], "range": [2.7, 2.1, 1.9], "range_without_RPBE": [2.7, 2.1, 1.9]}}}, "in_rev-vdW-DF2": {"apart": {"CH3*": "C to 1 Al and 1 Rh", "CH2*": "C to 2 Al and 2 Rh", "H*": "H to 1 Al and 2 Rh"}, "along_the_path": {"before": {"eV_against_the_top_on_the_structures_mesh": -0.85, "parting_C1–H3_Å": 1.12, "bonded": "C to 1 Al and 1 Rh"}, "top": {"eV_against_the_top_on_the_structures_mesh": 0.0, "parting_C1–H3_Å": 1.85, "bonded": "C to 1 Al and 1 Rh; H to 1 Rh"}, "after": {"eV_against_the_top_on_the_structures_mesh": -0.07, "parting_C1–H3_Å": 2.34, "bonded": "C to 1 Al and 1 Rh; H to 1 Rh"}}, "at_the_top": {"bonds_to_the_slab_Å": {"C1–Al(s)": [1.99], "C1–Rh(s)": [2.19], "H3–Rh(s)": [1.6]}, "own_bonds_Å": {"C1–H2": 1.09, "C1–H4": 1.1}, "bader_charge_e": -0.84, "bader_charges_e": {"C1": -0.8, "H2": 0.01, "H3": -0.06, "H4": 0.0}, "work_function_eV": {"the_layer_alone": 4.65, "with_it": 4.36}, "wavenumbers_cm-1": "605i 291 391 460 498 571 764 910 1362 1937 2983 3086", "to_the_nearest_spectators_Å": ["H4–H(l) 1.91", "H4–H(l) 2.03", "H3–H(l) 2.33"], "structure_Å": "C1 0.00 0.00 1.63; H2 0.00 0.88 2.27; H3 -1.80 0.40 1.47; H4 -0.06 -0.87 2.29; Al(s) 1.31 -0.25 0.15; Rh(s) -1.43 -0.04 -0.02; H(l) -0.63 -2.67 1.99; H(l) 1.30 -2.35 2.60; H(l) -3.25 2.03 2.29"}}, "run_times": ["a search for a fragment's layers with the learned potential PET-MAD (120 atoms): 3,419 s on 16 vCPUs (AMD EPYC).", "anneals by molecular dynamics, and relaxations with a learned potential, and not DFT (96 atoms): 130 s on one shared H100.", "relaxations with a learned potential, and not DFT (96 atoms): 2 s on one shared H100.", "rev-vdW-DF2 relaxation of a slab in our DFT code, 4 runs (96 atoms): 85 to 98 s each on 16 vCPUs (AMD EPYC).", "rev-vdW-DF2 single point on a slab in our DFT code, with a search for lower electronic states, 3 runs (96 to 100 atoms): 25 to 210 s each on 16 vCPUs (AMD EPYC, Intel Xeon).", "a search for a fragment's poses with the learned potential PET-MAD (68 atoms): 46 s on 16 vCPUs (AMD EPYC).", "a search for a step's saddles with the learned potential PET-MAD, 2 runs (68 to 100 atoms): 237 to 688 s each on 16 vCPUs (AMD EPYC).", "a search for a fragment's poses among spectators with the learned potential PET-MAD (100 atoms): 342 s on 16 vCPUs (AMD EPYC).", "rev-vdW-DF2 search for a saddle and its ends in our DFT code, with the learned potential PET-MAD choosing the steps (100 atoms): 498 s on 16 vCPUs (AMD EPYC).", "r²SCAN+rVV10 single point on a slab in our DFT code, with a search for lower electronic states, 2 runs (96 to 100 atoms): 130 to 139 s each on 16 vCPUs (AMD EPYC, Intel Xeon).", "optB88-vdW single point on a slab in our DFT code, with a search for lower electronic states, 2 runs (96 to 100 atoms): 58 to 85 s each on 16 vCPUs (AMD EPYC, Intel Xeon).", "RPBE single point on a slab in our DFT code, with a search for lower electronic states, 2 runs (96 to 100 atoms): 23 to 35 s each on 16 vCPUs (AMD EPYC).", "rev-vdW-DF2 force constants of an adsorbate by finite differences in our DFT code (100 atoms): 621 s on 16 vCPUs (Intel Xeon)."]}